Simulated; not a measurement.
{"formula": "Ca2Mg5Si8O22F2", "space_group": "C2/m", "property": "Seebeck coefficient against doping and temperature", "of": {"carriers": "holes"}, "method": {"name": "Boltzmann equation at a constant relaxation time, on HSE06's bands with spin–orbit coupling, as our own script fitted them to its levels and r²SCAN's", "program": "The DFT code and BoltzTraP2 26.3.1", "known_error": "In our only tests with gaps over 1 eV in r²SCAN, on three oxides and TiCoSb, whose gaps reach 2.2 eV, it fell short of all 14 measured coefficients, typically by a third. Our checks add no k-points between the lines that a note describes, so a value can occasionally be off by several times what they show, above all where many bands cross near an edge, as in a supercell."}, "notes": ["Each mass is that of one parabolic band with as many holes and the same conductivity or Seebeck coefficient.", "While one sign of carrier conducts, the coefficient depends on how the relaxation time changes with energy, and not on its length. The second set of values has scattering in proportion to the density of states, which in doped crystals missed measurements by more, nearly always falling short, and sometimes had the wrong sign.", "The highest power factor is sought among the dopings of 10¹⁷ to 10²¹ per cm³ that give the coefficient the carriers' own sign, and leave the Fermi level within 0.5 eV of the gap.", "Doping only moves the Fermi level in the static crystal's bands, which is crude at 10²¹ per cm³. Phonon drag and polarons are left out, and whether the crystal can be so doped or so heated isn't calculated.", "The remaining notes are on the crystal's structure and ground state.", "The gap in r²SCAN is typically 20 to 30% too narrow, by our tests."], "caution": "Some of these results are doubtful; see the notes after them.", "values": {"net_doping_per_cm3": [1e+18, 1e+19, 1e+20, 1e+21], "seebeck_coefficient_microvolt_per_K": {"300 K": [692, 493, 295, 97], "600 K": [742, 544, 345, 146], "900 K": [776, 577, 379, 181]}, "seebeck_coefficient_with_scattering_by_density_of_states_microvolt_per_K": {"300 K": [679, 480, 282, 84], "600 K": [724, 526, 327, 124], "900 K": [754, 555, 357, 156]}, "seebeck_coefficient_by_axis_microvolt_per_K": {"best conducting": {"300 K": [691, 492, 294, 96], "600 K": [739, 541, 342, 142], "900 K": [770, 571, 373, 174]}, "second": {"300 K": [696, 497, 299, 105], "600 K": [753, 554, 356, 160], "900 K": [794, 596, 398, 202]}, "third": {"300 K": [null, null, null, null], "600 K": [null, null, null, null], "900 K": [null, null, null, 291]}}, "conductivity_over_relaxation_time_1e18_per_ohm_m_s": {"300 K": [0.0064, 0.064, 0.64, 5.6], "600 K": [0.0048, 0.048, 0.48, 4.1], "900 K": [0.0036, 0.036, 0.35, 3.1]}, "conductivity_over_relaxation_time_by_axis_1e18_per_ohm_m_s": {"best conducting": {"300 K": [0.016, 0.16, 1.6, 14], "600 K": [0.012, 0.12, 1.2, 10], "900 K": [0.0089, 0.089, 0.88, 7.7]}, "second": {"300 K": [0.0027, 0.027, 0.27, 2.5], "600 K": [0.0022, 0.022, 0.21, 1.9], "900 K": [0.0017, 0.017, 0.17, 1.6]}, "third": {"300 K": [null, null, null, null], "600 K": [null, null, null, null], "900 K": [null, null, null, 0.18]}}, "fermi_level_below_the_valence_band_top_eV": {"300 K": [-0.16, -0.1, -0.03, 0.05], "600 K": [-0.36, -0.24, -0.12, 0.02], "900 K": [-0.58, -0.4, -0.22, -0.02]}, "conductivity_mass_in_electron_masses": {"300 K": [4.4, 4.4, 4.4, 5.0], "600 K": [5.8, 5.8, 5.9, 6.8], "900 K": [7.9, 7.9, 8.0, 9.0]}, "seebeck_mass_in_electron_masses": {"300 K": [4.6, 4.6, 4.5, 3.5], "600 K": [3.4, 3.4, 3.4, 2.9], "900 K": [3.0, 3.0, 2.9, 2.7]}, "highest_power_factor_over_relaxation_time_1e10_W_per_m_K2_s": {"300 K": 7.5, "600 K": 9.6, "900 K": 10}, "doping_at_that_power_factor_per_cm3": {"300 K": 4e+20, "600 K": 6e+20, "900 K": 9e+20}, "seebeck_coefficient_at_that_power_factor_microvolt_per_K": {"300 K": 179, "600 K": 189, "900 K": 194}, "gap_of_these_bands_eV": 7.06}, "structure": {"cell": {"a": 9.82, "b": 17.998, "c": 5.268, "beta": 104.65}, "sites": [["Ca", "4g", 0, 0.2779, 0], ["Mg", "2c", 0, 0, 0.5], ["Mg", "4g", 0, 0.0883, 0], ["Mg", "4h", 0, 0.1762, 0.5], ["Si", "8j", 0.2111, 0.3289, 0.6957], ["Si", "8j", 0.218, 0.4163, 0.2029], ["O", "4i", 0.3405, 0, 0.7926], ["O", "8j", 0.1124, 0.0848, 0.718], ["O", "8j", 0.1185, 0.1698, 0.2244], ["O", "8j", 0.1354, 0.2512, 0.7081], ["O", "8j", 0.1527, 0.3647, 0.3989], ["O", "8j", 0.1551, 0.3807, 0.9117], ["F", "4i", 0.1017, 0, 0.2121]], "relaxed_in": "r²SCAN", "starting_structure": "a measured one from the Crystallography Open Database"}, "ground_state": {"method": "r²SCAN", "program": "dft", "energy_above_hull_meV_per_atom": 0, "magnetic_order": "none"}, "notes_on_the_results": {"notes": ["The bands are r²SCAN's, corrected by a fit to HSE06's own levels at 36 k-points. Near the edges the fit misses a point that is left out of it by about 1 meV, on average.", "The bands have a gap of 7.06 eV, against a gap of 5.98 eV in r²SCAN with spin–orbit coupling.", "Within 0.3 eV of their top, the valence bands have maxima at Γ (one valley), at the zone-boundary point k = (0.5, 0.5, 0) (one valley, 0.15 eV lower), at the zone-boundary point k = (0.5, 0.5, 0) (one valley, 0.21 eV lower) and at a point near k = (0.31, 0.02, 0.03) (2 valleys, 0.27 eV lower). Here k is in the reciprocal axes of the conventional cell. Valleys with a barrier of under 15 meV between them count as one. Where two bands cross, the interpolation can make the crossing look like a valley.", "The sums count the calculated bands' states within 1.2 eV of the band edges, with BoltzTraP2's limit on the Fermi function's argument (fd._FD_XMAX) set to 60. For the second set, our script finds the mean squared velocity at each energy in bins of 0.005 meV, on up to eight randomly shifted k-meshes.", "BoltzTraP2 interpolated the bands from 335 k-points that symmetry leaves distinct, and misses further points near the edges by about 1 meV. The crystal's lattice planes lie up to 9.0 Å apart, so each k-point near a band edge was put on a line of 12 across the zone, at right angles to those planes. As a check, the sums were repeated with lines of half as many, and with a Fourier series that is smoother from one line to the next, each time with other random shifts. That changes the given tables of Seebeck coefficients and conductivities by 3% or less, with a coefficient's size taken as at least 86 μV/K and at most 500. The values along an axis are null wherever it conducts under 2% as well as the best, since the fit's errors of a few meV can exceed the bands' own dispersion along it.", "The values without an axis are for grains of all orientations side by side. In so low a symmetry the axes are the conductivity's principal ones, which are found anew at each doping and temperature. It can conduct under 5% as well along the third as it does at best, so the coefficient there is of little use."]}, "run_times": {"this_property": ["r²SCAN+SOC single point with band energies, 6 runs (39 atoms, 24 k-points): from 25 s (bands at 6 k-points) to 63 s (bands at 37 k-points) on 16 vCPUs (AMD EPYC), summing to 4.8 min.", "Gaussian-process model of a hybrid's correction to the bands, 3 runs: 1 s each on 4 vCPUs (Intel Xeon), summing to 3 s.", "HSE06+SOC single point with band energies, 5 runs (39 atoms, 12 k-points, bands at 6 k-points, light settings): 99 s to 1.9 min each on 32 vCPUs (AMD EPYC), summing to 8.9 min.", "r²SCAN+SOC single point with band energies, 4 runs (39 atoms, 24 k-points, bands at 57 k-points): 79 s to 2.4 min each on 16 vCPUs (Intel Xeon), summing to 7.5 min.", "BoltzTraP2, band interpolation and Boltzmann transport, 3 runs (39 atoms, 15 bands): from 17 s (220 irreducible k-points) to 19 s (335 irreducible k-points) on 4 vCPUs (AMD EPYC), summing to 53 s.", "BoltzTraP2, band interpolation and search for valleys (39 atoms, 15 bands, 113 irreducible k-points): 3 s on 4 vCPUs (AMD EPYC).", "Together these used 8.1 vCPU-hours."]}}